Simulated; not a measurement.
{"formula": "Li2SrGeS4", "space_group": "I-42m", "property": "point defect", "of": {"defect": "Sr vacancy"}, "method": {"name": "r²SCAN supercell at one k-point, searched from several starting structures in PBEsol, corrected for its size, and set against HSE06's band edges", "program": "VASP 6.6.1, with our DFT code for the band edges and the permittivity, and pydefect 0.10.1 for the correction", "known_error": "This sort of defect wasn't checked systematically, but donors' levels deeper than 0.1 eV were 0.4 eV from measured ones on average, and anion vacancies' 0.6 eV, and localised holes were up to 0.8 eV too deep; formation energies were 0.5 eV off for Schottky and Frenkel pairs, nearly all in halides, and a like calculation of neutral oxygen vacancies was 0.8 eV off."}, "notes": ["Charges from +4 to −2 were calculated, in a supercell of 48 atoms whose images lie 10.2 Å apart. There, at one mean-value k-point, away from Γ, VASP relaxed 41 defect structures with PBEsol, and then, with r²SCAN, the best at each charge that the defect held. A relaxation stops, often at its first step in the second functional, once it is predicted to gain under 4 meV more in the first or 8 meV in the second, and that gain is counted. One that runs out of steps may have up to 50 meV left. The size correction (after Kumagai and Oba) uses a static permittivity of 8.7 to 9.9 by axis.", "The remaining notes are on the crystal's structure and ground state.", "The gap in r²SCAN is typically 20 to 30% too narrow, by our tests."], "caution": "Some of these results are doubtful; see the notes after them.", "structure": {"cell": {"a": 6.56, "c": 7.822}, "sites": [["Li", "4d", 0, 0.5, 0.25], ["Sr", "2a", 0, 0, 0], ["Ge", "2b", 0, 0, 0.5], ["S", "8i", 0.1959, 0.1959, 0.3379]], "relaxed_in": "r²SCAN", "starting_structure": "a measured one from the Crystallography Open Database"}, "values": {"host_band_gap_eV": 3.25, "stable_charges": [2, -1, -2], "further_charges_may_be_stable": true, "transition_levels": [{"charges": "+2/-1", "above_valence_band_eV": 0.51, "below_conduction_band_eV": 2.74}, {"charges": "-1/-2", "above_valence_band_eV": 0.9, "below_conduction_band_eV": 2.35, "kind": "hole localised at the defect"}], "formation_energy_with_fermi_level_at_valence_band_top_eV": {"+4": null, "+2": null, "0": 2.74, "-1": 3.16, "-2": 4.06}, "formation_energy_with_fermi_level_in_mid_gap_eV": 0.81, "growth_for_these_energies": {"favours_the_defect": "most", "chemical_potentials_from_elements_at_0_K_eV": {"Sr": -5.31}, "in_equilibrium_with": ["elemental S", "solid Li₂GeS₃ (structure by analogy)"]}, "opposite_growth": {"chemical_potentials_from_elements_at_0_K_eV": {"Sr": -3.92}, "in_equilibrium_with": ["elemental Ge", "solid Li₂S from the Materials Project", "solid SrS from the Materials Project"], "adds_to_formation_energy_eV": 1.4}, "unpaired_electrons": {"+2": 0, "-1": 1, "-2": 0}}, "ground_state": {"method": "r²SCAN", "program": "our DFT code", "energy_above_hull_meV_per_atom": 0, "magnetic_order": "none"}, "notes_on_the_results": {"notes": ["Aligned by the mean electrostatic potential, HSE06's valence-band top lies 0.44 eV below r²SCAN's, and its conduction-band bottom 0.23 eV above r²SCAN's, whose gap is 2.58 eV with the supercell's settings. Unless it is said below, a deep level stays put while those edges move, so its depth changes by that edge's shift.", "The level (+2/−1) is where those two charges cross, but the charge +1 may be stable between them, since no state was found that holds its electron, but with a calculated band mass of 0.45 free-electron masses that would be bound too tightly for a hydrogen-like model. At the level (−1/−2) the hole is localised on a pair of S that were 3.55 Å apart. Its energy is taken from the orbital that it empties, in the distorted cell with that orbital filled, since r²SCAN would spread it out, and moves with the valence-band top from r²SCAN to HSE06. In our tests holes that spread this far over their neighbours came out 0.2 to 0.3 eV too deep in a cell of the usual size.", "At a charge of −2, its 8 nearest S (at first 3.09 to 3.21 Å away) move about 0.1 Å outwards. At a charge of +2, one S atom nearby moves 2.5 Å, and then has 2 S at 2.05 to 2.11 Å. At a charge of −1 the defect has the localised hole. It is shared by two S, which close from 3.55 to 3.35 Å and hold 33% and 26% of its orbital.", "At a charge of 0 it or the atoms near it can rearrange, but the best such structure that was found misses being stable by 0.09 eV where it comes nearest: one S atom nearby moves 1.6 Å towards the site, and then has 1 S at 2.12 Å, 1 Li at 2.33 Å and 1 Ge at 2.40 Å.", "The following capture's numbers are only for information, and aren't settled, since the carrier is loosely trapped, and in GaN such a one's emission came out 0.8 eV too low. At a charge of −1 the defect can capture an electron from the conduction-band bottom, which frees 2.35 eV. The atoms then move, by 2.7 amu^½ Å in mass-weighted distance, and give 0.56 eV to phonons, so the emission peaks at 1.78 eV. Of that relaxation, 0.20 eV is the correction for the cell's size, mostly for the ions' polarisation beyond it. The motion and its forces are only those within the cell. By the forces that set off that motion, the phonons' mean energy is 34 meV, and so the Huang–Rhys factor is 17. That makes the band 0.32 eV wide at half its height in the cold, and 0.43 eV at 300 K. The two states' parabolas cross 1.4 eV up, which is the classical barrier to capture without light. Any error in HSE06's gap passes into these energies.", "At a charge of +3 at least one starting structure didn't settle, or rearranged the whole cell, and is left out. At a charge of 0 or above, the vacancy's holes can bond the anions around it in many ways. So further starting structures brought those anions together, or moved one towards the empty site. The most promising new structures, if any, were also relaxed in r²SCAN, and count where it finds them clearly lower. A still lower one isn't ruled out.", "Where this defect's charge is +4 or +2, an atom has left its site, or a carrier lies some way off, so the defect has no clear centre. The size correction's point charge is then put at whichever of several places, among the defect's parts, makes the correction largest. One point charge describes so extended a defect only roughly, so those energies and their levels are less sure.", "A state at a charge of +1 isn't counted, since this method can't put a further, loosely held hole on the same footing as the trapped first one.", "With the Fermi level less than 1.22 eV below the conduction-band bottom its energy is below zero, so it would form until it had pushed the Fermi level back.", "The size correction reaches 1.8 eV, so the energy at a charge of +4 is less sure. Only the nearest neighbours are listed, so longer bonds may be left out. HSE06 often makes so wide a gap too narrow, by a few tenths of an eV or, in the widest, by over 2 eV, so levels may lie further from one edge or both than is given, and one just inside the true gap may be missed. The edges' error also passes into the formation energies of charged states, and of those with a shallow or localised carrier.", "At a charge of +1 another of the defect's structures may be lower than the one that was picked from the search in PBEsol, so that state's energy may be some tenths of an eV too high.", "At one or more charges, the potentials at the distant atoms, on which the correction for the supercell's size is aligned, disagree among themselves. So that correction is unusually uncertain there, and the values that it's likeliest to spoil aren't given."]}, "run_times": {"this_property": ["Our DFT code, r²SCAN single point (8 atoms, 75 k-points): 6 s on 4 vCPUs (Intel Xeon).", "Our DFT code, HSE06 single point with band energies (8 atoms, 75 k-points, bands at 3 k-points): 24 s on 16 vCPUs (AMD EPYC).", "Our DFT code, r²SCAN single point with band energies (8 atoms, 5×5×5 k-mesh, bands at 4 k-points): 5 s on 4 vCPUs (Intel Xeon).", "Our DFT code, r²SCAN DFPT Γ-point phonons, permittivity and Born charges with their ground state (8 atoms, 5×5×5 k-mesh, further k-points of its own for the field's response): 18 s on 16 vCPUs (AMD EPYC).", "pydefect, finite-size charge corrections, 46 runs: 1 to 5 s each on 4 vCPUs, summing to 95 s.", "Its runs, timed or not, include those on the perfect crystal, and any on an element, but not those behind its hull of competing phases."]}}